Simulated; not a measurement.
{"formula": "Sr2AlGeP", "space_group": "P2_1/m", "property": "point defect", "of": {"defect": "P vacancy"}, "method": {"name": "HSE06 supercell at one k-point, with the atoms held where r²SCAN+rVV10 left them after a search in PBEsol, and corrected for its size", "program": "VASP 6.6.1, with our DFT code for the band gap and the permittivities, and pydefect 0.10.1 for the correction", "known_error": "Seven anion vacancies' levels were 0.5 eV from measured ones on average."}, "notes": ["Charges from +3 to +1 were calculated, in a supercell of 50 atoms whose images lie 10.9 Å apart. There, at one mean-value k-point, away from Γ, VASP relaxed five defect structures with PBEsol, and then, with r²SCAN+rVV10, the best at each charge that the defect held. A relaxation stops, often at its first step in the second functional, once it is predicted to gain under 4 meV more in the first or 8 meV in the second, and that gain is counted. One that runs out of steps may have up to 50 meV left. The size correction (after Kumagai and Oba) uses a static permittivity of 17 to 22 by axis.", "A shallow level's depth isn't the hybrid's own, since the model takes its mass and permittivity from the study in r²SCAN."], "caution": "Some of these results are doubtful; see the notes after them.", "values": {"host_band_gap_eV": 0.68, "stable_charges": [1, 0], "further_charges_may_be_stable": true, "transition_levels": [{"charges": "+1/0", "above_valence_band_eV": 0.67, "below_conduction_band_eV": 0.02, "kind": "shallow donor"}]}, "structure": {"cell": {"a": 7.521, "b": 4.246, "c": 9.296, "beta": 107.16}, "sites": [["Sr", "2e", 0.176, 0.25, 0.4004], ["Sr", "2e", 0.2295, 0.25, 0.9625], ["Al", "2e", 0.5078, 0.25, 0.7311], ["Ge", "2e", 0.6812, 0.25, 0.3031], ["P", "2e", 0.8235, 0.25, 0.8238]], "relaxed_in": "r²SCAN+rVV10", "starting_structure": "a calculated one from the Alexandria database"}, "ground_state": {"method": "r²SCAN+rVV10", "program": "our DFT code", "energy_above_hull_meV_per_atom": 47, "magnetic_order": "none"}, "notes_on_the_results": {"notes": ["VASP then ran HSE06 on two of the defect's structures and on the perfect cell, with the atoms held. Those are the states that were stable in r²SCAN or might become so, and the hybrid hasn't tested any other charge. The valence-band top is the perfect cell's highest level, moved by r²SCAN's step from its k-point to the true top, and the gap of 0.7 eV is HSE06's by our DFT code.", "As the Fermi level rises through the gap, the defect's charge goes from +1 to 0. (+1/0) is shallow: no supercell had that charge, and a hydrogen-like model with a calculated band mass of 0.44 free-electron masses binds it by roughly 0.016 eV. No negative state was found to be stable in the gap.", "Counting from the valence-band top, the study from r²SCAN+rVV10's energies, in the same gap, has (+1/0) shallow, about 0.016 eV from the conduction-band bottom by a hydrogen-like model.", "At a charge of +1, its nearest Al (at first 2.27 Å away) moves about 0.25 Å inwards.", "No run was made at a charge of 0, so a deeper state there isn't ruled out. No run was made at a negative charge, since the search stops where PBEsol shows no level of the defect's own for more electrons, so such a state isn't ruled out.", "The remaining notes are on the crystal's structure and ground state.", "In r²SCAN+rVV10, a gap as narrow as this crystal's is often half the real one, or less."]}, "run_times": {"this_property": ["Our DFT code, r²SCAN single point, 2 runs (10 atoms): 9 s (36 k-points) and 24 s (144 k-points) on 4 vCPUs (AMD EPYC).", "Our DFT code, r²SCAN single point with band energies (10 atoms, 84 k-points, bands at 142 k-points): 16 s on 16 vCPUs (AMD EPYC).", "Our DFT code, r²SCAN single point with band energies, 3 runs (10 atoms, 84 k-points): from 18 s to 19 s (both of those: bands at 30 k-points) on 4 vCPUs (AMD EPYC), summing to 55 s.", "Our DFT code, HSE06 single point with band energies (10 atoms, 48 k-points, bands at 4 k-points): 1.9 min on 16 vCPUs (Intel Xeon).", "Our DFT code, r²SCAN single point with band energies (10 atoms, 72 k-points, bands at 4 k-points): 12 s on 4 vCPUs (Intel Xeon).", "Our DFT code, r²SCAN DFPT Γ-point phonons, permittivity and Born charges with their ground state (10 atoms, 84 k-points, 360-point k-mesh for the density and further k-points of its own for the field's response): 4.4 min on 16 vCPUs (Intel Xeon).", "pydefect, finite-size charge corrections, 10 runs: 2 s each on 4 vCPUs, summing to 20 s.", "Its runs, timed or not, include those on the perfect crystal, and the semilocal search for the defect's structures."]}}